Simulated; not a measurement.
{"formula": "Y3Rh2Pd", "space_group": "P4/mmm", "property": "electric field gradients and quadrupole couplings", "method": {"name": "r²SCAN", "program": "our DFT code", "known_error": "In our tests on 74 crystals, 83 quadrupole couplings of various elements lay typically 10% from the measured ones, and within 25% four times in five, though small ones can be far off."}, "notes": ["The gradients are for atoms at rest. Vzz is the tensor's principal value of largest size. A coupling is the size of eQVzz/h, for the isotope's tabulated quadrupole moment Q (Stone, IAEA, INDC(NDS)-0833, 2021). A site's number counts its element's sites in the structure's order.", "The gradient at Pd is what is left of large parts that cancel. In our repeats of gradients over 0.3 × 10²¹ V/m² that passed our other checks, our DFT code's and VASP's sizes differed by over a quarter at 3 of 36 sites of Pd and 12 of 55 of Pt."], "caution": "Some of these results are doubtful; see the notes after them.", "values": {"sites": {"Y1": {"Vzz_1e21_V_per_m2": -1.56, "asymmetry": 0.0}, "Y2": {"Vzz_1e21_V_per_m2": -0.81, "asymmetry": 0.0}, "Rh": {"Vzz_1e21_V_per_m2": 0.93, "asymmetry": 0.0}, "Pd": {"Vzz_1e21_V_per_m2": -0.78, "asymmetry": 0.0, "Vzz_axis": "along c", "isotope": "105Pd", "quadrupole_coupling_size_MHz": 12.4, "highest_NQR_line_MHz": 3.72}}}, "structure": {"cell": {"a": 3.42, "c": 10.473}, "sites": [["Y", "1a", 0, 0, 0], ["Y", "2g", 0, 0, 0.3273], ["Rh", "2h", 0.5, 0.5, 0.1659], ["Pd", "1d", 0.5, 0.5, 0.5]], "relaxed_in": "r²SCAN", "starting_structure": "a calculated one from the Alexandria database"}, "ground_state": {"method": "r²SCAN", "program": "our DFT code", "energy_above_hull_meV_per_atom": 9, "magnetic_order": "none"}, "notes_on_the_results": {"notes": ["At Pd, a coarser mesh of k-points changes the gradient by 5%.", "By Löwdin's projections, Pd's d orbitals hold 9.34 electrons, and dxy + dx²−y² − (dxz + dyz)/2 − dz² is +0.01, with z along the axis of Vzz. These counts move charge from anions to cations, so they compare only between sites with like neighbours, and to about 0.03 electron. A positive imbalance makes Vzz more positive, but uneven p orbitals, which aren't counted, often outweigh it.", "At Y1, Y2 and Rh, a coarser mesh of k-points may change the gradient by up to a quarter, or by 0.04 × 10²¹ V/m² where it is small."]}, "run_times": {"this_property": ["Our DFT code, r²SCAN single point with electric field gradients (6 atoms, 3,240 k-points): 10 s on 16 vCPUs (AMD EPYC).", "Our DFT code, r²SCAN single point with electric field gradients (6 atoms, 1,536 k-points): 19 s on 4 vCPUs (AMD EPYC).", "Our DFT code, r²SCAN single point (6 atoms, 726 k-points): 15 s on 4 vCPUs (AMD EPYC).", "Together these used 4.9 vCPU-minutes."]}}